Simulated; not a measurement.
{"formula": "BaCdSbI", "space_group": "R-3m", "property": "Bader charges", "method": {"name": "r²SCAN+rVV10, with Bader's analysis of the density", "program": "our DFT code", "known_error": "In our tests on over 100 crystals, our DFT code's and VASP's mean charges of an element differed by 0.01 e in the median, and by about 0.3 e at most, in perchlorates, where our DFT code's match a calculation with all the electrons."}, "notes": ["A Bader charge is not an oxidation state: in a salt it's usually smaller, and in an alloy it also counts how the atoms share the space.", "Our own script averages the atoms' charges, and gives any maximum of the density on a bond between two like atoms of a non-metal or metalloid to those atoms.", "The values leave out spin–orbit coupling.", "The remaining notes are on the crystal's structure and ground state.", "The ground state's two gaps alone don't show whether spin–orbit coupling has inverted the bands.", "With spin–orbit coupling a gap in r²SCAN+rVV10 is usually too narrow, unless the bands are inverted, so it needn't be nearer the real one than the gap without."], "caution": "The crystal's structure or ground state is in some doubt; see the notes after the results.", "structure": {"cell": {"a": 4.847, "c": 45.578}, "sites": [["Ba", "6c", 0, 0, 0.0883], ["Cd", "6c", 0, 0, 0.3099], ["Sb", "6c", 0, 0, 0.375], ["I", "6c", 0, 0, 0.2025]], "relaxed_in": "r²SCAN+rVV10", "starting_structure": "a calculated one from the Alexandria database"}, "values": {"mean_charges_e": {"Ba": 1.4, "Cd": 0.35, "Sb": -1.02, "I": -0.74}, "mean_basin_volumes_Å3": {"Ba": 29.0, "Cd": 25.4, "Sb": 42.1, "I": 56.6}}, "ground_state": {"method": "r²SCAN+rVV10", "program": "our DFT code", "energy_above_hull_meV_per_atom": 51, "magnetic_order": "none"}, "notes_on_the_results": {"notes": ["The remaining notes are on the crystal's structure and ground state.", "In r²SCAN+rVV10, a gap as narrow as this crystal's is often half the real one, or less."]}, "run_times": {"this_property": ["Our DFT code, r²SCAN+rVV10 single point with Bader charges (8 atoms, 128 k-points): 39 s on 4 vCPUs (Intel Xeon)."]}}